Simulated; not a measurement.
{"formula": "In3GaP4", "space_group": "P-43m", "property": "point defect", "of": {"defect": "In on Ga's site"}, "method": {"name": "r²SCAN supercell at one k-point, searched from several starting structures in PBEsol, corrected for its size, and set against HSE06's band edges", "program": "VASP 6.6.1, with our DFT code for the band edges and the permittivity, and pydefect 0.10.1 for the correction", "known_error": "This sort of defect wasn't checked systematically, but donors' levels deeper than 0.1 eV were 0.4 eV from measured ones on average, and anion vacancies' 0.6 eV; formation energies were 0.5 eV off for Schottky and Frenkel pairs, nearly all in halides, and a like calculation of neutral oxygen vacancies was 0.8 eV off."}, "notes": ["An electron that might trap itself beside it wasn't sought. Only the nearest neighbours are listed, so longer bonds may be left out.", "The remaining notes are on the crystal's structure and ground state.", "The gap in r²SCAN is typically 20 to 30% too narrow, by our tests."], "caution": "Some of these results are doubtful; see the notes after them.", "values": {"host_band_gap_eV": 1.57, "stable_charges": [0], "transition_levels": [], "formation_energy_with_fermi_level_at_valence_band_top_eV": {"0": -0.14}, "formation_energy_with_fermi_level_in_mid_gap_eV": -0.14, "growth_for_these_energies": {"favours_the_defect": "most", "chemical_potentials_from_elements_at_0_K_eV": {"In": 0.0, "Ga": -0.3}, "in_equilibrium_with": ["the phases into which the crystal would decompose, in its place", "solid InP from the Materials Project"]}}, "structure": {"cell": {"a": 5.792}, "sites": [["In", "3c", 0, 0.5, 0.5], ["Ga", "1a", 0, 0, 0], ["P", "4e", 0.2388, 0.2388, 0.2388]], "relaxed_in": "r²SCAN", "starting_structure": "a calculated one from the Alexandria database"}, "ground_state": {"method": "r²SCAN", "program": "our DFT code", "energy_above_hull_meV_per_atom": 19, "magnetic_order": "none"}, "notes_on_the_results": {"notes": ["Its formation energy is below zero at every Fermi level, so either the crystal takes up this defect in bulk, or a competing phase that would limit it isn't listed.", "Charges from +2 to −2 were calculated, in a supercell of 48 atoms whose images lie 10.0 Å apart. There, at one mean-value k-point, away from Γ, VASP relaxed 13 defect structures with PBEsol, and then, with r²SCAN, the best at each charge that the defect held. A relaxation stops, often at its first step in the second functional, once it is predicted to gain under 4 meV more in the first or 8 meV in the second, and that gain is counted. One that runs out of steps may have up to 50 meV left. The size correction (after Kumagai and Oba) uses a static permittivity of 12.5.", "Aligned by the mean electrostatic potential, HSE06's valence-band top lies 0.24 eV below r²SCAN's, and its conduction-band bottom 0.11 eV above r²SCAN's, whose gap is 1.22 eV with the supercell's settings. Unless it is said below, a deep level stays put while those edges move, so its depth changes by that edge's shift.", "The defect is neutral at every Fermi level, with no level in the gap.", "At a charge of 0, it has 4 P at 2.56 Å, where Ga had 4 P at 2.40 Å.", "These energies put the crystal 19 meV per atom above its competing phases of other formulas, which is within the functional's error, so it is taken as level with them, which narrows the chemical potentials' range or fixes them.", "With the Fermi level at the valence-band top, the formation energy is 1.82 eV at a charge of +2. By these runs that charge is never stable, and in a larger cell the defect may not keep it."]}, "run_times": {"this_property": ["Our DFT code, r²SCAN single point (8 atoms, 54 k-points): 4 s on 4 vCPUs (Intel Xeon 6975P-C).", "Our DFT code, HSE06 single point with band energies (8 atoms, 5×5×5 k-mesh, bands at 2 k-points): 37 s on 16 vCPUs (AMD EPYC).", "Our DFT code, r²SCAN single point with band energies (8 atoms, 5×5×5 k-mesh, bands at 4 k-points): 7 s on 4 vCPUs (AMD EPYC).", "Our DFT code, r²SCAN DFPT Γ-point phonons, permittivity and Born charges with their ground state (8 atoms, 108 k-points, 500-point k-mesh for the density and further k-points of its own for the field's response): 28 s on 16 vCPUs (AMD EPYC).", "pydefect, finite-size charge corrections, 13 runs: 2 to 3 s each on 4 vCPUs (AMD EPYC), summing to 27 s.", "Its runs, timed or not, include those on the perfect crystal, and any on an element, but not those behind its hull of competing phases."]}}